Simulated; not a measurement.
{"material": "amorphous La₈₉Mg₁₁ oxide", "family": "amorphous high-κ oxides", "design": {"base": "La", "second": "Mg", "second_percent": 11, "third": null, "third_percent": 0, "fourth": null, "fourth_percent": 0, "nitrogen": 0}, "nominal_atomic_percent": {"La": 36.4, "Mg": 4.5, "O": 59.1}, "method": "One cell of this glass, which learned potentials quenched from the melt and DFT then relaxed. One cell's values scatter about the glass's. Springs kept the hot anions from pairing. So fast a quench leaves more disorder than a real glass has, and the composition may really crystallise or unmix. VASP then calculated the cells in r²SCAN+rVV10 at one k-point, without spin. A cell counts as relaxed if no force is over 0.15 eV/Å. A learned potential proposes how the ions follow a strain or a field, and directions in which it slides are pinned. That can leave one cell's modulus a fifth too high. The moduli are Voigt's averages, an upper bound. Neighbours are counted within 1.32 times the cation's usual distance to its three nearest anions, and their means are over the cations. The mean bond length averages each kind of bond's median. The formation energy is from the elements' crystals and molecules, whose runs had their own cutoff and k-meshes, with no correction. The electrons' responses are plain r²SCAN's. The spectrum is of independent electrons on a finer mesh, with the empty bands raised by HSE06's shift. Tauc's line is fitted where α is 30,000 to 200,000 per cm, and no gap is given where it ends well below the cells' lowest transitions. The index is at 633 nm, from ε∞ in a finite field, with that spectrum's dispersion.", "check_against_measurements": {"summary": "Against measurements on dense films and bulk glasses of oxides and oxynitrides, this method's mean error, and its root-mean-square error in a change, were: density 1% low and 5% (45 cases); Young's modulus 18% low and 21% (29 cases); index 1% high and 3% (34 cases); dielectric constant κ 3% low and 37% (76 cases); Tauc gap 13% low and 23% (31 cases, and 1 with no value). Over amorphous materials of all sorts, they were 1% high and 2% for 50 bond lengths, and 1% high and 13% for 53 coordination numbers. No formation energy or thermal conductivity was compared.", "properties": {"density": {"bar": "met", "least_change_taken_as_resolved": "12%"}, "Young's modulus": {"bar": "missed, with an error in a change of 21% (23% among films), against a bar of 11% and 64% for predicting no change", "least_change_taken_as_resolved": "26%"}, "refractive index": {"bar": "missed, with an error in a change of 4.1% among films, against a bar of 3.5% and 19% for predicting no change", "least_change_taken_as_resolved": "7%"}, "dielectric constant κ": {"bar": "missed, with an error in a change of 37% (45% among films), against a bar of 15% and 90% for predicting no change", "least_change_taken_as_resolved": "57%"}, "Tauc gap": {"bar": "missed, with an error in a change of 23%, against a bar of 9% and 39% for predicting no change", "least_change_taken_as_resolved": "26%"}, "mean bond length": {"bar": "missed, with an error in a change of 2.7% among films, against a bar of 2% and 22% for predicting no change", "least_change_taken_as_resolved": "4%"}, "mean coordination number": {"bar": "missed, with an error in a change of 13% (15% among films), against a bar of 10% and 69% for predicting no change", "least_change_taken_as_resolved": "17%"}}}, "known_limit": "In the comparison with measurements, five of nine films with much La or Zr had a calculated κ of 1.6 to 1.8 times the measured one, though two of LaLuO₃ had a third too little. So a rise in κ that comes from adding either may not be real.", "atoms_in_the_cell": {"La": 36, "Mg": 4, "O": 58}, "density_g_per_cm3": 5.948, "youngs_modulus_gpa": 81.276, "mean_coordination": 5.875, "mean_bond_length_angstrom": 2.404, "formation_energy_ev_per_atom": -3.572, "static_dielectric_constant": 25.037, "refractive_index": 2.051, "tauc_gap_ev": 4.902, "bulk_modulus_gpa": 83.668, "shear_modulus_gpa": 30.37, "electronic_dielectric_constant": 4.07, "hse06_gap_between_levels_at_gamma_ev": 4.83, "failures": [], "structure_from_the_learned_potential": {"cubic_cell_side_angstrom": 11.899, "positions_angstrom": {"La": [[2.786, 0.582, 10.421], [5.077, 5.938, 10.127], [9.386, 6.089, 6.034], [6.957, 3.276, 6.735], [8.496, 7.477, 11.178], [9.016, 4.421, 9.445], [0.041, 8.809, 3.979], [1.535, 5.067, 4.307], [2.339, 6.843, 1.195], [11.544, 3.175, 6.955], [8.235, 11.172, 1.56], [6.038, 2.33, 10.344], [3.083, 9.044, 10.352], [7.01, 9.519, 5.323], [3.25, 7.859, 7.133], [9.765, 11.87, 5.253], [5.167, 6.214, 4.518], [6.758, 4.383, 1.445], [9.946, 9.089, 7.778], [8.609, 7.546, 2.709], [9.366, 2.049, 0.15], [3.072, 3.928, 7.709], [4.382, 0.225, 7.2], [11.056, 5.462, 1.15], [6.46, 10.479, 10.213], [0.946, 11.298, 7.279], [11.45, 9.879, 11.737], [9.606, 3.24, 3.667], [5.458, 8.625, 1.331], [3.204, 3.317, 1.058], [0.359, 1.078, 1.995], [3.551, 10.039, 4.296], [9.4, 0.558, 8.886], [3.005, 1.849, 4.375], [6.308, 1.238, 3.818], [0.526, 6.281, 9.629]], "Mg": [[4.56, 0.063, 1.21], [2.211, 10.414, 1.488], [0.478, 3.27, 10.637], [6.983, 7.805, 8.37]], "O": [[8.603, 10.375, 3.709], [1.156, 4.951, 11.753], [10.08, 8.097, 0.979], [10.86, 3.111, 1.56], [7.972, 7.95, 6.736], [7.795, 2.308, 8.718], [5.433, 11.241, 5.238], [5.005, 4.285, 11.772], [6.029, 11.317, 2.27], [4.528, 10.421, 11.724], [4.879, 8.335, 5.63], [8.188, 8.983, 9.447], [7.786, 3.684, 11.414], [7.945, 2.071, 2.153], [0.573, 6.624, 2.738], [11.043, 1.392, 3.919], [2.74, 10.119, 8.264], [5.146, 0.323, 9.34], [1.777, 3.265, 5.865], [5.214, 3.872, 8.671], [11.268, 10.142, 5.958], [7.14, 5.093, 5.205], [10.783, 6.85, 7.918], [10.98, 0.968, 7.174], [10.32, 5.816, 10.865], [3.178, 8.895, 2.22], [6.893, 6.65, 0.771], [8.153, 1.898, 5.132], [5.21, 8.355, 9.003], [11.146, 4.58, 5.019], [9.32, 4.062, 7.185], [2.951, 0.069, 2.441], [0.881, 4.058, 8.816], [10.434, 0.012, 0.718], [7.352, 6.178, 9.402], [3.556, 5.62, 2.805], [4.333, 1.522, 11.862], [4.831, 2.669, 2.792], [7.796, 0.362, 11.008], [0.41, 10.309, 2.19], [8.939, 5.226, 2.367], [2.534, 11.751, 5.576], [3.364, 5.702, 5.965], [1.498, 2.01, 11.72], [2.515, 1.354, 8.217], [7.421, 9.429, 0.317], [1.953, 8.667, 5.316], [1.73, 3.077, 2.919], [1.704, 10.727, 11.527], [4.12, 7.421, 11.7], [10.002, 7.663, 4.466], [6.441, 8.013, 3.44], [11.054, 10.572, 9.274], [2.906, 6.314, 8.925], [10.547, 2.587, 10.05], [8.532, 11.032, 7.137], [1.101, 7.993, 11.187], [4.901, 2.188, 5.937]]}}, "structure_relaxed_by_dft": {"cubic_cell_side_angstrom": 11.893, "positions_angstrom": {"La": [[2.787, 0.58, 10.436], [5.094, 5.932, 10.13], [9.381, 6.076, 6.024], [6.947, 3.261, 6.744], [8.502, 7.463, 11.164], [9.016, 4.414, 9.435], [0.044, 8.808, 3.964], [1.54, 5.075, 4.309], [2.342, 6.85, 1.195], [11.541, 3.17, 6.948], [8.23, 11.184, 1.56], [6.042, 2.321, 10.356], [3.095, 9.041, 10.344], [7.011, 9.501, 5.31], [3.27, 7.856, 7.119], [9.76, 11.868, 5.261], [5.173, 6.19, 4.501], [6.739, 4.398, 1.453], [9.94, 9.076, 7.741], [8.62, 7.567, 2.698], [9.354, 2.06, 0.148], [3.083, 3.945, 7.692], [4.364, 0.218, 7.196], [11.057, 5.458, 1.16], [6.47, 10.48, 10.219], [0.937, 11.299, 7.294], [11.446, 9.881, 11.713], [9.59, 3.242, 3.671], [5.464, 8.619, 1.321], [3.196, 3.319, 1.069], [0.351, 1.081, 1.991], [3.554, 10.018, 4.29], [9.394, 0.54, 8.891], [2.993, 1.852, 4.376], [6.301, 1.23, 3.808], [0.535, 6.261, 9.637]], "Mg": [[4.563, 0.059, 1.203], [2.205, 10.419, 1.49], [0.478, 3.261, 10.631], [6.997, 7.807, 8.369]], "O": [[8.587, 10.404, 3.714], [1.155, 4.948, 11.757], [10.102, 8.086, 0.966], [10.835, 3.11, 1.569], [7.968, 7.938, 6.727], [7.795, 2.294, 8.72], [5.43, 11.228, 5.236], [4.988, 4.289, 11.768], [6.01, 11.283, 2.273], [4.522, 10.426, 11.708], [4.889, 8.336, 5.625], [8.195, 8.994, 9.446], [7.779, 3.7, 11.423], [7.937, 2.074, 2.161], [0.577, 6.625, 2.739], [11.025, 1.396, 3.924], [2.732, 10.084, 8.242], [5.156, 0.318, 9.322], [1.77, 3.258, 5.862], [5.202, 3.853, 8.674], [11.27, 10.142, 5.955], [7.133, 5.071, 5.207], [10.759, 6.831, 7.939], [10.959, 0.968, 7.179], [10.324, 5.797, 10.864], [3.183, 8.904, 2.201], [6.874, 6.648, 0.735], [8.134, 1.887, 5.128], [5.226, 8.366, 9.001], [11.147, 4.606, 5.02], [9.301, 4.05, 7.163], [2.947, 0.094, 2.429], [0.884, 4.055, 8.806], [10.424, 0.021, 0.708], [7.36, 6.168, 9.374], [3.573, 5.627, 2.794], [4.339, 1.527, 11.866], [4.832, 2.695, 2.812], [7.77, 0.381, 11.023], [0.405, 10.315, 2.198], [8.921, 5.249, 2.38], [2.521, 11.73, 5.558], [3.395, 5.679, 5.963], [1.483, 2.003, 11.727], [2.484, 1.316, 8.235], [7.445, 9.422, 0.33], [1.964, 8.613, 5.285], [1.721, 3.106, 2.924], [1.694, 10.728, 11.524], [4.118, 7.419, 11.686], [9.982, 7.693, 4.474], [6.437, 7.996, 3.421], [11.052, 10.551, 9.26], [2.914, 6.309, 8.919], [10.541, 2.599, 10.046], [8.521, 11.013, 7.137], [1.098, 7.988, 11.178], [4.882, 2.18, 5.939]]}}, "run_times": ["melt and quench on the learned potential PET-MAD-S 1.6 (with VASP's single points, to correct its pressure), 6 runs (98 to 100 atoms): 7,832 to 8,561 s each on 4 vCPUs (AMD EPYC).", "r²SCAN+rVV10 relaxation in VASP, 6 runs (98 to 100 atoms): 824 to 1,807 s each on 16 vCPUs (AMD EPYC, Intel Xeon).", "r²SCAN response to a field in VASP, 4 runs (98 to 100 atoms): 1,820 to 6,461 s each on 16 vCPUs (AMD EPYC, Intel Xeon).", "r²SCAN+rVV10 force constants in VASP, 4 runs (98 to 100 atoms): 1,867 to 3,604 s each on 16 vCPUs (AMD EPYC, Intel Xeon).", "r²SCAN+rVV10 elastic constants in VASP, 6 runs (98 to 100 atoms): 1,838 to 5,364 s each on 16 vCPUs (AMD EPYC, Intel Xeon).", "HSE06 levels in VASP, 4 runs (98 to 100 atoms): 475 to 645 s each on 16 vCPUs (AMD EPYC, Intel Xeon).", "r²SCAN optical spectrum in VASP, 4 runs (98 to 100 atoms): 1,437 to 2,935 s each on 16 vCPUs (AMD EPYC)."]}